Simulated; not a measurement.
{"formula": "BaLa2Pt", "space_group": "R3m", "property": "plasma frequency and Fermi velocity", "method": {"name": "r²SCAN", "program": "The DFT code and BoltzTraP2 26.3.1", "known_error": "In our tests on 28 metals, its plasma frequencies missed the measured ones by 13% in the median and were mostly too high, most of all in the magnets Fe and FeSn, at 1.7 and 2.6 times the measured."}, "notes": ["BoltzTraP2 interpolated the bands from 362 irreducible k-points. The sums over the Fermi surface are at 300 K, without spin–orbit coupling. The plasma frequency is Drude's, unscreened. All electrons are taken to have one mean free path λ, which isn't calculated. Correlations that make electrons heavier are left out.", "These are the figures of the magnetic order that is given, and can change much with that order."], "values": {"plasma_frequency_eV": 1.67, "rms_fermi_velocity_1e5_m_per_s": 2.38, "resistivity_times_mean_free_path_1e-16_ohm_m2": 45.7, "lowest_plasma_frequency_eV": 1.41, "highest_plasma_frequency_eV": 1.79, "resistivity_times_mean_free_path_along_best_axis_1e-16_ohm_m2": 42.6, "resistivity_times_mean_free_path_along_worst_axis_1e-16_ohm_m2": 53.4, "spin_polarisation_of_current_percent": 13}, "structure": {"cell": {"a": 4.365, "c": 30.294}, "sites": [["Ba", "3a", 0, 0, 0], ["La", "3a", 0, 0, 0.2193], ["La", "3a", 0, 0, 0.4522], ["Pt", "3a", 0, 0, 0.8362]], "relaxed_in": "r²SCAN", "starting_structure": "a calculated one from the Alexandria database"}, "ground_state": {"method": "r²SCAN", "program": "dft", "energy_above_hull_meV_per_atom": null, "magnetic_order": "ferrimagnetic"}, "notes_on_the_results": {"notes": ["The plasma frequency is 1.79 eV in the ab plane and 1.41 along c, with a root mean square of 1.67.", "The resistivity times λ is 42.6 × 10⁻¹⁶ Ω m² in the ab plane and 53.4 along c, with a harmonic mean of 45.7.", "The mean plasma frequency is 1.26 eV for the majority spin and 1.11 eV for the minority spin, which add in squares. In these sums the two spins have 0.33 and 0.46 states per eV and atom, with root-mean-square velocities of 2.77 and 2.06 × 10⁵ m/s. With one relaxation time, the current's spin polarisation is 13%, in favour of the majority spin.", "The remaining notes are on the crystal's structure and ground state.", "The spin density's absolute value adds up to 1.32 μB per formula unit, and the moments within atomic spheres, without their signs, to 0.07. Before it's relaxed, this state lies 18.6 meV per atom below the one without spin. DFT often gives a metal weak moments that the real one lacks, so this one's may not be real.", "The lowest antiferromagnetic state lies 1.6 meV per atom above this one, with the full k-points and before either is relaxed.", "The energy above the hull has no value, since the competing phases weren't searched for spins that no one atom holds, which could lower them too."]}, "run_times": {"this_property": ["r²SCAN single point with band energies, 5 runs (4 atoms, 1,350 k-points, spin-polarised): from 2.6 min (bands at 60 k-points) to 4.8 min (bands at 320 k-points) on 4 vCPUs (Intel Xeon), summing to 18 min.", "BoltzTraP2, band interpolation and Boltzmann transport, 3 runs (4 atoms, 8 bands): from 4 s (60 irreducible k-points) to 6 s (362 irreducible k-points) on 4 vCPUs, summing to 16 s.", "Together these used 74 vCPU-minutes."]}}